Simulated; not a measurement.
{"material": "amorphous Ge₂₀Te₅₈Se₂₂", "nominal_atomic_percent": {"Ge": 20.0, "Se": 22.0, "Te": 58.0}, "how_its_cells_were_made": "A learned potential (a NEP) cooled 6 melts of about 100 atoms (starting temperature 1200 K) at 0.7 K/ps, under 0.3 GPa, and another, PET-MAD, annealed them. VASP, in r²SCAN+rVV10 without spin, then relaxed each glass's atoms and volume at 0 K. The melts were cooled under a load, which was chosen to bring six trial glasses near their measured densities. So fast a quench leaves more disorder than a real glass has, and the composition may really crystallise or unmix.", "cell": "Number 2 of 6. One cell's values scatter about the glass's.", "atoms_in_the_cell": {"Ge": 20, "Se": 22, "Te": 58}, "structure": {"method": "A learned potential's quench, last relaxed in r²SCAN+rVV10 by our DFT code.", "cubic_cell_side_angstrom": 15.048, "positions_angstrom": {"Ge": [[9.71, 4.02, 4.4], [7.65, 12.03, 9.43], [9.38, 14.38, 8.74], [3.38, 6.31, 10.86], [2.33, 3.85, 5.37], [9.09, 14.71, 1.84], [10.6, 8.31, 1.33], [12.92, 12.01, 6.26], [0.84, 11.56, 3.59], [11.83, 2.86, 10.2], [8.2, 3.63, 1.15], [4.86, 5.15, 7.73], [6.94, 5.26, 10.71], [12.39, 8.11, 13.05], [14.07, 8.45, 2.58], [8.12, 7.96, 4.19], [14.41, 5.93, 5.54], [9.6, 10.59, 13.7], [4.27, 3.68, 14.21], [12.15, 4.09, 7.35]], "Se": [[11.12, 6.8, 14.6], [10.22, 3.7, 8.62], [0.23, 12.0, 5.86], [10.3, 4.17, 2.09], [14.48, 8.94, 13.92], [14.33, 10.74, 2.0], [4.64, 3.69, 5.87], [8.33, 7.68, 1.83], [13.77, 3.1, 8.78], [7.73, 1.31, 0.63], [11.08, 9.78, 11.95], [12.51, 6.39, 6.88], [10.02, 12.23, 9.56], [7.41, 13.64, 7.61], [11.88, 3.07, 5.16], [10.93, 10.54, 0.67], [6.96, 4.38, 8.51], [11.84, 7.95, 3.32], [5.57, 7.12, 11.15], [11.1, 0.21, 7.37], [8.81, 0.83, 10.5], [3.35, 4.41, 9.45]], "Te": [[2.68, 1.41, 12.8], [2.38, 5.51, 13.14], [9.5, 0.05, 4.4], [8.99, 10.31, 5.0], [11.92, 9.74, 6.98], [8.97, 6.08, 5.82], [11.67, 12.67, 4.08], [15.03, 11.47, 9.52], [3.12, 10.44, 3.85], [14.05, 4.19, 3.63], [13.15, 6.44, 11.19], [14.07, 9.05, 8.62], [6.93, 11.86, 3.98], [9.02, 8.14, 8.84], [9.17, 6.59, 11.12], [6.49, 12.82, 11.64], [0.66, 3.35, 12.09], [1.23, 12.53, 13.41], [12.93, 13.7, 8.28], [4.9, 5.84, 0.66], [3.77, 11.21, 7.9], [4.59, 7.64, 6.88], [13.75, 14.63, 4.04], [1.96, 1.06, 7.77], [3.87, 12.73, 10.13], [4.67, 1.37, 10.99], [4.62, 0.23, 7.61], [4.38, 14.61, 14.82], [3.35, 8.75, 14.55], [6.6, 3.23, 12.49], [6.75, 9.72, 8.64], [9.08, 13.08, 13.27], [14.8, 14.79, 14.17], [12.71, 1.2, 2.06], [2.0, 2.53, 1.63], [8.24, 5.05, 14.07], [7.87, 2.25, 4.89], [2.08, 8.41, 10.01], [4.85, 1.73, 1.48], [0.57, 8.0, 4.62], [14.87, 7.02, 0.55], [1.26, 13.82, 2.37], [6.22, 4.44, 2.67], [7.54, 9.04, 13.45], [12.05, 4.2, 12.38], [5.46, 7.72, 4.3], [3.28, 10.05, 11.96], [1.83, 5.03, 2.93], [11.25, 0.64, 11.41], [5.47, 10.48, 14.86], [3.86, 12.64, 1.89], [14.01, 11.58, 12.13], [4.09, 13.22, 5.88], [1.68, 1.34, 5.05], [11.3, 14.51, 0.43], [1.1, 5.14, 7.26], [7.72, 12.5, 1.41], [14.54, 0.63, 11.55]]}}, "density": {"method": "The volume that VASP's r²SCAN+rVV10 gave after the learned potential's quench.", "known_error": "It was about 4% under the measured density in 32 chalcogenide glasses and films.", "g_per_cm3": 5.16}, "thermal_conductivity": {"method": "Calculated by the harmonic theory of Allen and Feldman, in r²SCAN+rVV10 without spin, by our plane-wave PAW DFT code. That relaxed the cell's atoms again at its volume, to 0.003 eV/Å, and found its force constants by perturbation theory, at 300 eV and Γ. They were interpolated to 4×4×4 wavevectors. The long-ranged forces of the Born charges are left out in this cell, where the filled and empty levels at that k-point, which may be a defect's, lie within 0.5 eV, and the levels there are smeared by 0.05 eV. A mode's diffusivity sums its couplings to the others by the heat flux, and we gave that sum's delta function a Gaussian's standard deviation of 0.3 meV, which is four spacings of the lower half of the modes. The modes have Bose–Einstein statistics, and the structure is frozen at every temperature. Anharmonicity, the long free paths of sound waves, any electrons' heat and a film's interfaces are left out.", "known_error": "It usually reads low, and it failed its check on changes. For about 35 chalcogenide glasses and films at room temperature, it gave a median of about 0.75 of the measured value, and 0.6 to 1.15 for eight in ten. Most bulk selenides read about 0.7, as did Ge₂Sb₂Te₅, the best-measured film, while one laboratory's films and two Te-rich glasses mostly read high. It followed the changes among bulk Ge–Ga–Se glasses, but among like tellurides it did worse than assuming none. Other temperatures are unchecked, and many such glasses soften or crystallise below 600 K.", "at_300_k_w_per_m_k": 0.123, "along_x_y_and_z_at_300_k_w_per_m_k": [0.125, 0.127, 0.118], "by_temperature_w_per_m_k": {"100 K": 0.117, "150 K": 0.121, "200 K": 0.122, "250 K": 0.123, "300 K": 0.123, "400 K": 0.124, "500 K": 0.124, "600 K": 0.124}}, "run_times": ["r²SCAN+rVV10 relaxation, perturbation theory and Allen–Feldman sums in our DFT code (100 atoms): 2,868 s on 16 vCPUs (AMD EPYC)."]}